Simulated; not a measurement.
{"formula": "BaVTeO6", "space_group": "P-31c", "property": "infrared spectrum", "method": {"name": "r²SCAN, from the harmonic vibrations at Γ and the Born charges, with those charges from Berry phases, and with the electronic permittivity in HSE06", "program": "dft", "known_error": "In our tests of r²SCAN on 200 measured infrared and Raman lines of 41 crystals, half of the frequencies were within 1.6% and nine in ten within 7%, soft ones worst, but no intensity was compared with a measurement; none of those tests was on a magnet."}, "notes": ["In our tests HSE06's electronic permittivity was 5% below the measured one in MnO, and 7 to 25% below PBEsol+U's in four oxides.", "By symmetry, the optical modes are 3A1g + 8Eg, seen in Raman spectra alone; 5A2u + 9Eu, seen in infrared spectra alone; and 4A1u + 5A2g, seen in neither.", "Only a few kinds of bond are examined in naming a mode's motion, so it may also stretch others.", "The magnetic order has less symmetry than the atoms, and the modes are averaged over its domains, so any splitting that it causes is left out.", "The lines are at their harmonic, transverse frequencies. Stability away from Γ wasn't calculated. Intensities are areas, averaged over directions and for a mole of the formula as it's written. A relative one has the largest as 100, and is null where symmetry forbids the line. Brackets give the direction of the field that is absorbed. Only the main shares of the kinetic energy are given.", "The values leave out spin–orbit coupling.", "The remaining notes are on the crystal's structure and ground state.", "r²SCAN can choose the wrong magnetic order, or give one to a crystal that really has none."], "caution": "The crystal's structure or ground state is in some doubt; see the notes after the results.", "values": {"infrared_active_lines": 14, "strongest_line_cm-1": 355, "its_intensity_km_per_mol": 2051, "total_intensity_km_per_mol": 6677, "highest_polar_longitudinal_frequency_cm-1": 723, "lines": [{"frequency_cm-1": 59, "symmetry": "Eg", "relative_intensity": null, "raman_active": true, "kinetic_energy": "Te 47%, O 35%, V 18%"}, {"frequency_cm-1": 72, "symmetry": "Eu (⊥ c)", "relative_intensity": 0, "raman_active": false, "kinetic_energy": "Ba 100%"}, {"frequency_cm-1": 90, "symmetry": "Eu (⊥ c)", "relative_intensity": 7, "raman_active": false, "kinetic_energy": "Ba 66%, Te 16%"}, {"frequency_cm-1": 95, "symmetry": "A2g", "relative_intensity": null, "raman_active": false, "kinetic_energy": "Te 45%, O 39%, V 16%"}, {"frequency_cm-1": 111, "symmetry": "A2u (∥ c)", "relative_intensity": 6, "raman_active": false, "kinetic_energy": "Ba 59%, O 26%"}, {"frequency_cm-1": 142, "symmetry": "A1u", "relative_intensity": null, "raman_active": false, "kinetic_energy": "Ba 97%"}, {"frequency_cm-1": 171, "symmetry": "A2u (∥ c)", "relative_intensity": 0, "raman_active": false, "kinetic_energy": "V 44%, Te 41%"}, {"frequency_cm-1": 171, "symmetry": "A2g", "relative_intensity": null, "raman_active": false, "kinetic_energy": "V 47%, Te 41%"}, {"frequency_cm-1": 187, "symmetry": "Eu (⊥ c)", "relative_intensity": 3, "raman_active": false, "kinetic_energy": "O 100%"}, {"frequency_cm-1": 198, "symmetry": "Eg", "relative_intensity": null, "raman_active": true, "kinetic_energy": "O 100%"}, {"frequency_cm-1": 243, "symmetry": "A1u", "relative_intensity": null, "raman_active": false, "kinetic_energy": "O 97%"}, {"frequency_cm-1": 247, "symmetry": "A2u (∥ c)", "relative_intensity": 3, "raman_active": false, "kinetic_energy": "O 79%"}, {"frequency_cm-1": 255, "symmetry": "A1g", "relative_intensity": null, "raman_active": true, "kinetic_energy": "O 100%"}, {"frequency_cm-1": 257, "symmetry": "A2g", "relative_intensity": null, "raman_active": false, "kinetic_energy": "O 85%"}, {"frequency_cm-1": 306, "symmetry": "Eu (⊥ c)", "relative_intensity": 10, "raman_active": false, "kinetic_energy": "O 66%, Te 25%"}, {"frequency_cm-1": 311, "symmetry": "Eg", "relative_intensity": null, "raman_active": true, "kinetic_energy": "O 64%, Te 28%"}, {"frequency_cm-1": 355, "symmetry": "Eu (⊥ c)", "relative_intensity": 100, "raman_active": false, "kinetic_energy": "O 51%, V 49%", "motion": "stretches V–O"}, {"frequency_cm-1": 356, "symmetry": "Eg", "relative_intensity": null, "raman_active": true, "kinetic_energy": "V 50%, O 50%", "motion": "stretches V–O"}, {"frequency_cm-1": 411, "symmetry": "Eu (⊥ c)", "relative_intensity": 62, "raman_active": false, "kinetic_energy": "O 69%, Te 22%"}, {"frequency_cm-1": 419, "symmetry": "Eg", "relative_intensity": null, "raman_active": true, "kinetic_energy": "O 74%, Te 19%"}, {"frequency_cm-1": 488, "symmetry": "Eu (⊥ c)", "relative_intensity": 51, "raman_active": false, "kinetic_energy": "O 91%", "motion": "stretches V–O"}, {"frequency_cm-1": 492, "symmetry": "Eg", "relative_intensity": null, "raman_active": true, "kinetic_energy": "O 90%", "motion": "stretches V–O"}, {"frequency_cm-1": 558, "symmetry": "Eu (⊥ c)", "relative_intensity": 27, "raman_active": false, "kinetic_energy": "O 93%", "motion": "stretches Te–O"}, {"frequency_cm-1": 567, "symmetry": "Eg", "relative_intensity": null, "raman_active": true, "kinetic_energy": "O 94%", "motion": "stretches Te–O"}, {"frequency_cm-1": 578, "symmetry": "A2u (∥ c)", "relative_intensity": 8, "raman_active": false, "kinetic_energy": "O 90%", "motion": "stretches V–O"}, {"frequency_cm-1": 582, "symmetry": "A2g", "relative_intensity": null, "raman_active": false, "kinetic_energy": "O 95%", "motion": "stretches Te–O and V–O"}, {"frequency_cm-1": 632, "symmetry": "A2u (∥ c)", "relative_intensity": 41, "raman_active": false, "kinetic_energy": "O 68%, Te 16%, V 16%", "motion": "stretches Te–O"}, {"frequency_cm-1": 636, "symmetry": "A1g", "relative_intensity": null, "raman_active": true, "kinetic_energy": "O 100%", "motion": "stretches V–O"}, {"frequency_cm-1": 638, "symmetry": "A1u", "relative_intensity": null, "raman_active": false, "kinetic_energy": "O 100%", "motion": "stretches V–O"}, {"frequency_cm-1": 679, "symmetry": "Eu (⊥ c)", "relative_intensity": 8, "raman_active": false, "kinetic_energy": "O 94%", "motion": "stretches Te–O"}, {"frequency_cm-1": 685, "symmetry": "Eg", "relative_intensity": null, "raman_active": true, "kinetic_energy": "O 94%", "motion": "stretches Te–O"}, {"frequency_cm-1": 688, "symmetry": "A1u", "relative_intensity": null, "raman_active": false, "kinetic_energy": "O 100%", "motion": "stretches Te–O"}, {"frequency_cm-1": 688, "symmetry": "A1g", "relative_intensity": null, "raman_active": true, "kinetic_energy": "O 100%", "motion": "stretches Te–O"}, {"frequency_cm-1": 719, "symmetry": "A2g", "relative_intensity": null, "raman_active": false, "kinetic_energy": "O 68%, V 19%", "motion": "stretches V–O and Te–O"}]}, "structure": {"cell": {"a": 5.203, "c": 11.444}, "sites": [["Ba", "2b", 0, 0, 0], ["V", "2c", "1/3", "2/3", 0.25], ["Te", "2d", "2/3", "1/3", 0.25], ["O", "12i", -0.0002, 0.3983, 0.654]], "relaxed_in": "r²SCAN", "starting_structure": "a calculated one from the Alexandria database"}, "ground_state": {"method": "r²SCAN", "program": "dft", "energy_above_hull_meV_per_atom": 55, "magnetic_order": "antiferromagnetic"}, "notes_on_the_results": {"notes": ["The Born charges, as means over directions and each element's atoms, are 2.90 for Ba, 4.01 for V, 4.86 for Te and −1.96 for O. A line's dipole needn't follow from the mean Born charges, since their principal values run from 2.73 to 4.64 for V, from 2.53 to 6.02 for Te and from −2.97 to −1.04 for O.", "The remaining notes are on the crystal's structure and ground state.", "Without a U, the gap in r²SCAN of a compound with moments on an open d shell can be several times too narrow."]}, "run_times": {"this_property": ["r²SCAN finite-difference Γ-point phonons with their ground state (36 atoms, 54 k-points, spin-polarised): 17 min on 16 vCPUs (AMD EPYC).", "r²SCAN single point with Berry-phase polarisation, 28 runs (36 atoms, 112 k-points, spin-polarised): 42 s to 3.9 min each on 16 vCPUs, summing to 69 min.", "HSE06 single point (36 atoms, 16 k-points, spin-polarised): 91 s on 16 vCPUs (AMD EPYC).", "HSE06 DFPT permittivity and Born charges with their ground state (36 atoms, 16 k-points, further k-points of its own for the field's response, spin-polarised): 8.7 min on 32 vCPUs (AMD EPYC).", "Together these used 28 vCPU-hours."]}}